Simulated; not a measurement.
{"formula": "Sc2Rh6P", "space_group": "Fm-3m", "property": "plasma frequency and Fermi velocity", "method": {"name": "r²SCAN", "program": "The DFT code and BoltzTraP2 26.3.1", "known_error": "In our tests on 28 metals, its plasma frequencies missed the measured ones by 13% in the median and were mostly too high, most of all in the magnets Fe and FeSn, at 1.7 and 2.6 times the measured."}, "notes": ["BoltzTraP2 interpolated the bands from 72 irreducible k-points. The sums over the Fermi surface are at 300 K, without spin–orbit coupling. The plasma frequency is Drude's, unscreened. All electrons are taken to have one mean free path λ, which isn't calculated. Correlations that make electrons heavier are left out."], "structure": {"cell": {"a": 8.179}, "sites": [["Sc", "8c", 0.25, 0.25, 0.25], ["Rh", "24e", 0.267, 0, 0], ["P", "4a", 0, 0, 0]], "relaxed_in": "r²SCAN", "starting_structure": "a calculated one from the Alexandria database"}, "values": {"plasma_frequency_eV": 4.18, "rms_fermi_velocity_1e5_m_per_s": 3.53, "resistivity_times_mean_free_path_1e-16_ohm_m2": 10.6}, "ground_state": {"method": "r²SCAN", "program": "dft", "energy_above_hull_meV_per_atom": 0, "magnetic_order": "none"}, "notes_on_the_results": {"notes": ["On their own k-mesh, these sums have 0.81 states per eV and atom at the Fermi level."]}, "run_times": {"this_property": ["r²SCAN single point with band energies, 2 runs (9 atoms, 7×7×7 k-mesh): 8 s (bands at 29 k-points) and 10 s (bands at 72 k-points) on 4 vCPUs (AMD EPYC).", "r²SCAN single point with band energies (9 atoms, 7×7×7 k-mesh, bands at 320 k-points): 13 s on 16 vCPUs (AMD EPYC).", "BoltzTraP2, band interpolation and Boltzmann transport, 2 runs (9 atoms, 10 bands): 7 s (72 irreducible k-points) and 8 s (29 irreducible k-points) on 4 vCPUs (AMD EPYC).", "Together these used 5.7 vCPU-minutes."]}}